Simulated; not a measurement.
{"material": "amorphous Ta₅₃La₄₇ oxide", "family": "amorphous high-κ oxides", "design": {"base": "Ta", "second": "La", "second_percent": 47, "third": null, "third_percent": 0, "fourth": null, "fourth_percent": 0, "nitrogen": 0}, "nominal_atomic_percent": {"La": 15.51, "O": 67.0, "Ta": 17.49}, "method": "One cell of this glass, which learned potentials quenched from the melt and DFT then relaxed. One cell's values scatter about the glass's. Springs kept the hot anions from pairing. So fast a quench leaves more disorder than a real glass has, and the composition may really crystallise or unmix. VASP then calculated the cells in r²SCAN+rVV10 at one k-point, without spin. A cell counts as relaxed if no force is over 0.15 eV/Å. A learned potential proposes how the ions follow a strain or a field, and directions in which it slides are pinned. That can leave one cell's modulus a fifth too high. The moduli are Voigt's averages, an upper bound. Neighbours are counted within 1.32 times the cation's usual distance to its three nearest anions, and their means are over the cations. The mean bond length averages each kind of bond's median. The formation energy is from the elements' crystals and molecules, whose runs had their own cutoff and k-meshes, with no correction. The electrons' responses are plain r²SCAN's. The spectrum is of independent electrons on a finer mesh, with the empty bands raised by HSE06's shift. Tauc's line is fitted where α is 30,000 to 200,000 per cm, and no gap is given where it ends well below the cells' lowest transitions. The index is at 633 nm, from ε∞ in a finite field, with that spectrum's dispersion.", "check_against_measurements": {"summary": "Against measurements on dense films and bulk glasses of oxides and oxynitrides, this method's mean error, and its root-mean-square error in a change, were: density 1% low and 5% (45 cases); Young's modulus 18% low and 21% (29 cases); index 1% high and 3% (34 cases); dielectric constant κ 3% low and 37% (76 cases); Tauc gap 13% low and 23% (31 cases, and 1 with no value). Over amorphous materials of all sorts, they were 1% high and 2% for 50 bond lengths, and 1% high and 13% for 53 coordination numbers. No formation energy or thermal conductivity was compared.", "properties": {"density": {"bar": "met", "least_change_taken_as_resolved": "12%"}, "Young's modulus": {"bar": "missed, with an error in a change of 21% (23% among films), against a bar of 11% and 64% for predicting no change", "least_change_taken_as_resolved": "26%"}, "refractive index": {"bar": "missed, with an error in a change of 4.1% among films, against a bar of 3.5% and 19% for predicting no change", "least_change_taken_as_resolved": "7%"}, "dielectric constant κ": {"bar": "missed, with an error in a change of 37% (45% among films), against a bar of 15% and 90% for predicting no change", "least_change_taken_as_resolved": "57%"}, "Tauc gap": {"bar": "missed, with an error in a change of 23%, against a bar of 9% and 39% for predicting no change", "least_change_taken_as_resolved": "26%"}, "mean bond length": {"bar": "missed, with an error in a change of 2.7% among films, against a bar of 2% and 22% for predicting no change", "least_change_taken_as_resolved": "4%"}, "mean coordination number": {"bar": "missed, with an error in a change of 13% (15% among films), against a bar of 10% and 69% for predicting no change", "least_change_taken_as_resolved": "17%"}}}, "known_limit": "In the comparison with measurements, five of nine films with much La or Zr had a calculated κ of 1.6 to 1.8 times the measured one, though two of LaLuO₃ had a third too little. So a rise in κ that comes from adding either may not be real.", "atoms_in_the_cell": {"La": 16, "O": 69, "Ta": 18}, "density_g_per_cm3": 7.26, "youngs_modulus_gpa": 72.219, "mean_coordination": 6.441, "mean_bond_length_angstrom": 2.256, "formation_energy_ev_per_atom": -3.425, "static_dielectric_constant": 23.047, "refractive_index": 2.069, "tauc_gap_ev": 5.185, "bulk_modulus_gpa": 81.014, "shear_modulus_gpa": 26.719, "electronic_dielectric_constant": 4.138, "hse06_gap_between_levels_at_gamma_ev": 5.245, "failures": [], "structure_from_the_learned_potential": {"cubic_cell_side_angstrom": 11.517, "positions_angstrom": {"La": [[9.853, 3.926, 8.574], [9.318, 8.739, 4.17], [5.517, 3.106, 5.386], [4.894, 9.015, 6.527], [6.047, 0.82, 8.975], [6.127, 8.032, 9.867], [8.426, 2.721, 0.192], [3.051, 0.105, 0.833], [0.906, 8.23, 11.491], [9.828, 1.379, 4.229], [6.282, 6.485, 1.883], [8.595, 9.937, 0.503], [2.718, 7.823, 3.561], [0.997, 8.746, 6.736], [2.617, 2.887, 9.192], [2.53, 3.729, 3.038]], "O": [[6.563, 5.774, 9.634], [8.03, 9.593, 9.371], [1.518, 1.49, 11.001], [10.971, 0.993, 6.306], [10.829, 7.294, 5.383], [4.384, 11.072, 2.861], [1.986, 4.241, 0.519], [0.649, 9.227, 4.317], [2.948, 8.811, 8.004], [6.727, 4.464, 3.817], [10.189, 8.305, 1.263], [1.184, 6.164, 7.018], [9.397, 0.603, 0.522], [3.19, 9.966, 5.102], [11.385, 5.988, 0.884], [9.459, 5.838, 7.256], [4.246, 5.245, 7.76], [1.891, 9.348, 1.961], [7.924, 6.629, 4.737], [3.893, 4.83, 4.849], [5.074, 2.699, 8.028], [1.849, 0.359, 3.248], [11.095, 10.927, 10.049], [1.382, 10.822, 8.129], [1.305, 5.436, 4.494], [0.864, 1.791, 8.154], [8.719, 5.891, 2.06], [7.628, 8.807, 2.483], [9.622, 4.791, 10.968], [4.347, 4.818, 1.675], [6.233, 9.641, 4.686], [2.416, 6.772, 1.509], [7.173, 11.438, 3.183], [6.105, 1.848, 11.231], [2.307, 0.922, 5.906], [6.868, 10.793, 7.088], [3.839, 2.176, 4.043], [11.224, 3.82, 6.691], [5.141, 0.515, 5.58], [9.903, 4.648, 4.646], [7.465, 3.203, 9.188], [0.462, 11.124, 1.018], [2.623, 9.834, 10.753], [3.826, 2.228, 1.329], [3.681, 0.7, 9.508], [4.387, 4.175, 10.503], [3.277, 7.292, 5.802], [2.208, 6.583, 10.366], [6.76, 4.12, 1.012], [6.138, 10.103, 0.718], [6.394, 7.459, 7.471], [8.618, 8.438, 6.594], [4.914, 8.243, 2.752], [6.892, 4.807, 6.913], [2.349, 3.58, 6.74], [10.32, 10.839, 3.111], [9.071, 0.393, 8.131], [10.982, 2.765, 0.73], [10.417, 7.462, 10.291], [8.815, 10.8, 5.409], [7.574, 1.758, 5.211], [8.905, 2.97, 2.636], [4.971, 10.092, 8.829], [0.474, 4.221, 9.683], [10.582, 10.007, 7.529], [4.852, 6.957, 0.022], [10.406, 1.815, 9.724], [0.557, 2.563, 4.351], [7.802, 7.475, 0.019]], "Ta": [[3.5, 0.273, 4.559], [11.059, 0.333, 8.298], [5.133, 3.292, 0.511], [6.063, 4.382, 8.571], [3.018, 10.415, 9.056], [0.663, 10.483, 2.897], [0.961, 2.282, 6.166], [8.519, 4.614, 3.401], [8.614, 10.092, 7.663], [11.367, 5.547, 5.679], [3.299, 5.878, 0.145], [11.233, 0.906, 11.291], [0.169, 4.351, 11.499], [7.884, 6.616, 6.581], [7.028, 11.427, 5.102], [5.964, 9.863, 2.597], [9.566, 6.731, 0.206], [3.001, 5.479, 6.393]]}}, "structure_relaxed_by_dft": {"cubic_cell_side_angstrom": 11.462, "positions_angstrom": {"La": [[9.76, 3.903, 8.519], [9.273, 8.686, 4.131], [5.475, 3.099, 5.401], [4.87, 9.002, 6.475], [6.044, 0.818, 8.932], [6.098, 8.034, 9.828], [8.387, 2.706, 0.216], [3.068, 0.086, 0.805], [0.909, 8.206, 11.436], [9.79, 1.388, 4.185], [6.261, 6.468, 1.886], [8.584, 9.879, 0.492], [2.698, 7.762, 3.54], [1.014, 8.714, 6.673], [2.603, 2.893, 9.182], [2.511, 3.72, 3.022]], "O": [[6.629, 5.791, 9.549], [7.985, 9.582, 9.356], [1.511, 1.492, 10.985], [10.943, 0.965, 6.264], [10.739, 7.261, 5.372], [4.367, 11.036, 2.83], [2.026, 4.211, 0.391], [0.621, 9.13, 4.263], [2.94, 8.757, 7.973], [6.632, 4.443, 3.807], [10.154, 8.251, 1.327], [1.162, 6.126, 6.994], [9.344, 0.601, 0.546], [3.13, 9.919, 5.05], [11.363, 5.944, 0.88], [9.406, 5.815, 7.219], [4.224, 5.24, 7.767], [1.927, 9.307, 1.946], [7.869, 6.557, 4.684], [3.851, 4.83, 4.827], [5.064, 2.668, 7.954], [1.824, 0.372, 3.229], [11.043, 10.863, 10.005], [1.377, 10.786, 8.077], [1.268, 5.442, 4.443], [0.864, 1.786, 8.137], [8.699, 5.848, 2.055], [7.588, 8.751, 2.449], [9.59, 4.767, 10.912], [4.318, 4.809, 1.648], [6.237, 9.592, 4.641], [2.391, 6.74, 1.468], [7.127, 11.409, 3.148], [6.084, 1.81, 11.212], [2.326, 0.927, 5.912], [6.837, 10.737, 7.044], [3.811, 2.179, 4.027], [11.165, 3.788, 6.674], [5.115, 0.487, 5.549], [9.831, 4.577, 4.647], [7.408, 3.167, 9.191], [0.446, 10.995, 0.979], [2.626, 9.764, 10.692], [3.785, 2.221, 1.34], [3.667, 0.709, 9.528], [4.474, 4.157, 10.406], [3.246, 7.282, 5.788], [2.228, 6.59, 10.26], [6.738, 4.089, 1.062], [6.091, 10.034, 0.676], [6.315, 7.423, 7.408], [8.542, 8.386, 6.552], [4.888, 8.201, 2.757], [6.846, 4.766, 6.899], [2.345, 3.576, 6.739], [10.259, 10.792, 3.075], [9.016, 0.415, 8.07], [10.952, 2.736, 0.772], [10.365, 7.478, 10.271], [8.798, 10.75, 5.393], [7.558, 1.777, 5.215], [8.825, 2.935, 2.635], [4.955, 10.07, 8.752], [0.453, 4.195, 9.594], [10.535, 9.94, 7.509], [4.857, 6.926, 0.007], [10.346, 1.798, 9.692], [0.576, 2.581, 4.329], [7.774, 7.432, 0.038]], "Ta": [[3.47, 0.285, 4.519], [10.997, 0.339, 8.262], [5.115, 3.269, 0.533], [6.012, 4.363, 8.588], [3.008, 10.38, 9.002], [0.658, 10.418, 2.869], [0.968, 2.272, 6.15], [8.432, 4.586, 3.407], [8.581, 10.032, 7.619], [11.282, 5.513, 5.651], [3.286, 5.858, 0.11], [11.18, 0.893, 11.261], [0.164, 4.311, 11.418], [7.812, 6.563, 6.539], [7.01, 11.389, 5.084], [5.939, 9.827, 2.57], [9.531, 6.689, 0.239], [2.975, 5.471, 6.392]]}}, "run_times": ["melt and quench on the learned potential PET-MAD-S 1.6 (with VASP's single points, to correct its pressure), 6 runs (97 to 103 atoms): 5,415 to 10,249 s each on 4 vCPUs (AMD EPYC, Intel Xeon).", "r²SCAN+rVV10 relaxation in VASP, 6 runs (97 to 103 atoms): 1,253 to 5,724 s each on 16 vCPUs (AMD EPYC, Intel Xeon).", "r²SCAN response to a field in VASP, 4 runs (97 to 103 atoms): 2,781 to 4,690 s each on 16 vCPUs (AMD EPYC).", "r²SCAN+rVV10 force constants in VASP, 4 runs (97 to 103 atoms): 1,028 to 1,327 s each on 16 vCPUs (AMD EPYC).", "r²SCAN+rVV10 elastic constants in VASP, 6 runs (97 to 103 atoms): 1,438 to 5,231 s each on 16 vCPUs (AMD EPYC, Intel Xeon).", "HSE06 levels in VASP, 4 runs (97 to 103 atoms): 390 to 708 s each on 16 vCPUs (AMD EPYC, Intel Xeon).", "r²SCAN optical spectrum in VASP, 4 runs (97 to 103 atoms): 1,143 to 1,573 s each on 16 vCPUs (AMD EPYC).", "r²SCAN response to a field in VASP (again, by damped steps, as the Born charges had missed their sum rule) (103 atoms): 4,617 s on 16 vCPUs (AMD EPYC)."]}